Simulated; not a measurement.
{"formula": "Sc4Au2O", "space_group": "I4/mmm", "property": "optical response and colour of a metal", "method": {"name": "r²SCAN", "program": "dft", "known_error": "In our tests on 21 metals, its reflectance near 633 nm missed the measured one by 4 percentage points in the median, but by 19 to 28 in copper, TiN and AuAl₂, and in an earlier test by 38 in VN."}, "notes": ["The spectrum is that of independent particles, without local fields or spin–orbit coupling. The free electrons' damping isn't calculated, but taken as 0.1 eV. The transitions between bands are smeared by 0.1 eV, and their lifetimes, which would smooth peaks and dips, are left out.", "A reflectance is a flat surface's at normal incidence, and the colour is that of its mirror reflection in daylight. They and ε are means over polarisations. The film is free-standing and has that mean ε, and the sunlight is AM1.5G. The sphere is far smaller than the wavelength, and a value for a range is a mean over photon energy. The dip is the lowest clear local minimum from 390 to 750 nm, and its place is only rough.", "r²SCAN puts the filled d bands of Au too high, so any transitions from them begin too low, in a true metal by some tenths of an eV. These are the figures of the magnetic order that is given, and can change much with that order. The plasma energy and colour can be far off if the moments are false.", "The lowest plasmon is taken as the first energy at which ε₁ rises through zero with an ε₂ under 2, or under 5 if that zero is sharp. The strongest peak of energy loss can lie far higher. Over 8 eV ε₁ often grazes zero, so the plasmon can be many eV wide, and another zero could have counted. Its energy hasn't been tested against measurement."], "caution": "The crystal's structure or ground state is in some doubt; see the notes after the results.", "values": {"unscreened_plasma_energy_of_free_electrons_eV": 3.0, "least_unscreened_plasma_energy_over_polarisations_eV": 1.99, "polarisation_of_plasmon_and_onset": "across c", "lowest_plasmon_eV": 8.22, "interband_onset_eV": null, "reflectance_percent": {"450 nm": 49, "550 nm": 48, "633 nm": 42, "650 nm": 43}, "permittivity_at_633_nm": {"ε1": 4.0, "ε2": 13}, "dip_in_reflectance": {"wavelength_nm": 630, "reflectance_percent": 42}, "interband_ε2": {"0.5 eV": 21, "0.75 eV": 11, "1 eV": 19, "1.25 eV": 36, "1.5 eV": 18, "2 eV": 13, "3 eV": 9.2, "5 eV": 6.7}, "colour_CIELAB": {"L*": 74, "a*": -5, "b*": -2, "C*": 6}, "sunlight_absorbed_by_an_opaque_piece_percent": 49, "daylight_through_a_10_nm_film_percent": 28, "width_of_hyperbolic_range_eV": 0.24, "absorption_of_a_small_sphere_in_water_um2_per_um3": {"400 to 700 nm": 19, "700 to 1350 nm": 6.9}, "mean_interband_ε2_from_800_to_2500_nm": 21}, "structure": {"cell": {"a": 4.315, "c": 13.904}, "sites": [["Sc", "4c", 0, 0.5, 0], ["Sc", "4e", 0, 0, 0.1779], ["Au", "4e", 0, 0, 0.3686], ["O", "2a", 0, 0, 0]], "relaxed_in": "r²SCAN", "starting_structure": "a calculated one from the Alexandria database"}, "ground_state": {"method": "r²SCAN", "program": "dft", "energy_above_hull_meV_per_atom": 90, "magnetic_order": "ferromagnetic", "kind_of_order_is_decided_in_this_method": false}, "notes_on_the_results": {"notes": ["The free electrons' plasma energy is 3.00 eV (3.4 across c and 2.0 along c). The plasmon is given for light polarised across c, where the crystal conducts best. That polarisation's ε₁ first rises through zero at 0.92 eV, but with an ε₂ of 14 that is too damped to count as a plasmon. The lowest zero that is sharp, or has little loss, is the plasmon at 8.22 eV.", "Up to 8 eV, the mean ε₂ of the transitions between bands has local peaks of 36 at 1.2 eV, 18 at 2.3 eV and 9.8 at 4.3 eV. For light polarised across c, the ε₂ of the transitions between bands is already over 1 at 0.3 eV, the lowest energy that is looked at, so no onset is given. A clear window, in which it stays under 1 just above the plasmon, is looked for only where the plasmon lies under 5 eV.", "At 633 nm, depending on the polarisation, it reflects 41% across c and 45% along c, a contrast of 4 points.", "Between 0.5 and 5 eV, a small sphere of it in water absorbs with its most prominent peak at 3.48 eV, where its cross-section for each volume is 53 μm² per μm³ and ε is −1.9 + 5.6i for the polarisation that absorbs most. The sphere's plasmon needs ε₁ near −3.5 and a small ε₂.", "From 0.49 eV to 0.73 eV the crystal is hyperbolic: ε₁ is negative for one polarisation and positive for another, and in both larger in size than ε₂. The loss matters least at 0.54 eV, where ε is −46 + 28i across c and 18 + 11i along c. Its lower end is set by the positive ε₁, and just beyond it ε is 12 + 13i along c. Its upper end is set by the negative ε₁, and just beyond it ε is −14 + 14i across c.", "The remaining notes are on the crystal's structure and ground state.", "The magnetic order is undecided, since a rougher run with opposed spins, which are slight within the atomic spheres, ended near or below parallel spins and wasn't followed up. DFT often gives a metal weak moments that the real one lacks, so this one's may not be real.", "The moments vanish in a run with spin–orbit coupling, so the magnetic order that is given may exist only without it."]}, "run_times": {"this_property": ["r²SCAN single point with independent-particle optics (7 atoms, 800 k-points, 400-point k-mesh for the optics, 104 bands, k·p interpolation between the k-points, spin-polarised): 2.1 min on 4 vCPUs (Intel Xeon)."]}}